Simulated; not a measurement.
{"material": "amorphous SiO₂/largely crystalline HfO₂ with an oxide layer of Sn, at 10.9×10¹⁴ cations/cm²", "family": "thinner and thicker dipole layers between amorphous silica and largely crystalline hafnia", "design": {"dopant": "Sn", "codopant": null, "share": 50, "cations": 12}, "added_cations_1e14_per_cm2": {"Sn": 10.88}, "method": "Learned potentials made this structure. NEP89 quenched the two films, and PET-MAD relaxed them, and then, with every mass set to 25 u, melted the middle of the stack at 5000 K, held it at 3200 K for 4.5 ps, cooled it to 1400 K in 9 ps and then to 100 K, and relaxed it. r²SCAN at 500 eV (PAW, Γ point, dipole correction) then relaxed it for up to 12 steps, towards 0.12 eV/Å. Atoms tagged 0 stayed where the potentials put them, and those tagged 2 moved as one body. The undoped stacks' and crystalline oxides' values were calculated beforehand in the DFT code, with the same PAW files. A threshold shift is the vacuum step of a blank, which is the same stack with a layer of HfO₂, less this stack's. The blank's layer has as many cations as this one. What HSE06 adds to the blank is taken from a blank with eight. No cell was tested for whether bonds still join the silica to the hafnia.", "check_against_measurements": "At this dose the method failed its check. With La, Al and Y, mean shifts from the blank were 0.37 V off, where predicting no shift gives 0.29, though the three came out in the measured order. From the stack with no layer, which wasn't the check's zero, they were 0.20 V off. The measured values were interpolated or scaled from other doses, and the other elements and quantities are unchecked at this one. No measured shift was compared for Sn.", "limits": "There is no silicon channel, gate metal or fixed charge, and the layer was put at the interface by hand. The potentials have no explicit long-range electrostatics. PET-MAD's energies favour large dipoles more than r²SCAN's do, so it probably exaggerates differences between layers. The slab's free faces can set its gap. The melt's height is fixed by an assumed volume for each oxide, which the added thickness mostly repeats.", "note": "This is one small glass. Its step scatters from glass to glass by 0.6 to 1.2 V, depending on the layer, so only the mean of many is a prediction. A state's shares are as the DFT code divides it among the atoms, and another division would give other shares.", "zero_of_the_shifts": "The blank only adds HfO₂ to HfO₂, which should shift nothing, yet its vacuum step lies 0.41 ± 0.05 V from that of the stack with no layer, for an unknown cause. So the zero of these shifts is unsure by about that much, and those from the blank were mostly more negative than the measured ones.", "threshold_shift_of_all_cells_V": {"mean": 0.073, "standard_error": 0.07, "cells": 122, "mean_from_the_stack_with_no_layer": 0.473}, "r2SCAN": {"vacuum_step_hafnia_less_silica_eV": -1.304, "slab_gap_eV": 2.782, "highest_filled_state_shares": {"O": 0.96, "Si": 0.0, "Hf": 0.03, "Sn": 0.01}, "lowest_empty_state_shares": {"O": 0.62, "Si": 0.02, "Hf": 0.04, "Sn": 0.32}, "threshold_shift_V": -0.57, "largest_force_left_eV_per_angstrom": 0.141, "dopants": {"Sn": {"effective_coordination_number": 5.0, "oxygen_bond_angstrom": 2.03, "share_of_its_oxygens_on_Si": 0.26, "share_of_its_oxygens_on_Hf": 0.57}}, "Si_O_Si_bridges": 43, "oxygens_on_one_Si": 10, "O_O_bonds": 0}, "structure_from_the_learned_potentials": {"cell_angstrom": [10.5, 10.5, 31.0], "elements": "O O O O Si O O Si O Si O Si O O O O O Si Si O O Si Si Si O Si O O O Si O O O Si Si O O O Si O Si O O Si O Si O O Si O O O O O Si O O O O O O Si O Si Si O O O Si O O Si O O Hf O O O O O Hf O Hf Hf O O O Hf Hf O Hf Hf O O Hf Hf O O O O O O O O O Hf O O Hf Hf O O O O O O O Hf O O O Hf Hf Hf O Hf Hf O O O Hf O O O Hf O O O Hf O Hf O Hf O O O O Sn O O Sn O O O O O O O Sn O Sn O Sn O Sn O O O O O Sn Sn Sn Sn O O O Sn O Sn", "tags": "111010101100111010101010011111110101000001110000000000011001110011110001112212122212112122222111111122121221212212112121112111222212211221112122111111111111111111111111111111111111", "positions_angstrom": [[2.953, 5.849, 11.835], [8.105, 8.235, 9.928], [8.637, 3.215, 13.57], [5.884, 2.443, 5.647], [9.877, 2.424, 10.627], [0.564, 1.267, 5.562], [3.631, 2.493, 15.086], [8.22, 1.629, 8.447], [8.713, 5.816, 9.336], [3.194, 5.975, 10.263], [4.979, 0.571, 7.412], [3.121, 4.092, 7.83], [6.02, 10.041, 12.498], [0.276, 8.613, 9.976], [1.137, 10.352, 12.686], [8.508, 2.124, 5.407], [9.302, 9.412, 11.9], [9.2, 8.319, 6.024], [1.579, 8.159, 9.142], [8.0, 7.351, 5.418], [5.61, 0.726, 10.115], [5.835, 0.018, 8.665], [9.457, 8.207, 10.862], [1.862, 1.843, 8.924], [3.276, 1.653, 5.778], [4.336, 8.059, 9.075], [8.457, 2.11, 9.949], [3.408, 4.715, 9.306], [7.637, 4.652, 11.586], [3.169, 6.65, 13.205], [6.292, 4.187, 13.848], [1.854, 6.64, 9.622], [7.012, 6.582, 7.695], [8.937, 5.316, 10.87], [3.934, 6.487, 6.317], [3.001, 8.942, 9.436], [9.583, 1.3, 7.644], [5.411, 6.386, 5.622], [4.66, 1.943, 6.597], [0.157, 7.94, 5.375], [6.974, 6.236, 6.094], [9.856, 1.592, 12.033], [3.002, 1.966, 10.039], [7.294, 3.517, 12.762], [1.915, 0.639, 7.832], [9.534, 1.0, 6.04], [1.792, 3.168, 7.962], [2.84, 7.321, 5.457], [8.152, 7.243, 8.655], [7.395, 0.229, 8.259], [2.162, 9.77, 5.572], [4.149, 7.168, 7.758], [7.429, 4.682, 5.776], [3.195, 5.057, 6.542], [1.643, 8.293, 5.954], [6.543, 2.164, 12.169], [4.504, 6.958, 10.235], [9.048, 9.944, 5.773], [7.467, 2.858, 7.689], [10.022, 4.026, 10.941], [4.111, 3.569, 11.936], [5.584, 0.889, 11.756], [4.41, 3.12, 7.686], [1.981, 0.748, 6.187], [3.098, 2.336, 11.63], [0.504, 1.747, 9.758], [5.63, 8.945, 8.835], [1.693, 2.72, 12.302], [7.337, 3.072, 6.081], [9.196, 7.953, 7.627], [1.437, 8.235, 7.551], [10.02, 0.102, 12.71], [1.676, 7.262, 13.525], [0.369, 8.642, 21.981], [2.196, 0.496, 25.197], [0.443, 6.894, 25.622], [7.42, 0.681, 21.8], [2.199, 9.742, 23.613], [6.566, 0.36, 19.463], [5.697, 9.75, 23.61], [9.195, 0.497, 25.195], [5.696, 7.223, 23.81], [9.265, 10.02, 21.406], [5.696, 0.499, 25.194], [5.618, 3.159, 20.0], [2.258, 7.082, 16.163], [5.696, 1.973, 23.804], [7.459, 2.082, 20.313], [7.447, 8.336, 24.093], [7.447, 4.454, 25.566], [5.696, 5.749, 25.198], [0.448, 3.082, 24.095], [3.947, 4.453, 25.57], [0.406, 3.304, 21.863], [7.335, 7.204, 20.405], [0.258, 2.232, 19.996], [4.103, 8.597, 22.004], [3.778, 5.834, 21.613], [7.551, 8.233, 13.979], [1.868, 5.665, 19.814], [0.446, 4.452, 25.567], [9.197, 7.218, 23.801], [2.27, 8.406, 20.21], [7.449, 6.896, 25.62], [7.504, 8.629, 21.858], [7.447, 3.086, 24.093], [2.196, 7.215, 23.807], [9.241, 7.078, 16.04], [3.945, 8.334, 24.097], [9.177, 4.784, 21.522], [7.446, 9.704, 25.568], [0.445, 9.702, 25.564], [7.373, 3.311, 21.958], [2.196, 1.965, 23.806], [5.616, 8.621, 19.915], [7.296, 7.712, 18.358], [3.944, 6.895, 25.625], [5.589, 4.593, 21.523], [9.197, 1.968, 23.806], [7.416, 5.787, 21.847], [3.945, 3.409, 22.065], [2.221, 4.453, 21.496], [3.946, 3.085, 24.095], [1.562, 2.891, 16.649], [0.885, 4.92, 16.513], [2.368, 9.941, 21.534], [2.196, 5.745, 25.199], [5.696, 4.501, 23.612], [3.945, 1.645, 25.621], [3.947, 9.703, 25.57], [6.453, 9.585, 17.982], [7.445, 1.646, 25.619], [9.194, 9.746, 23.61], [5.414, 2.008, 17.588], [5.71, 10.038, 21.41], [9.197, 4.495, 23.609], [0.446, 1.643, 25.625], [5.459, 7.831, 15.788], [0.491, 6.442, 15.163], [0.456, 5.83, 21.836], [9.196, 5.748, 25.193], [3.737, 7.005, 18.291], [0.447, 8.331, 24.092], [2.198, 4.494, 23.614], [0.72, 2.267, 15.024], [4.47, 9.777, 17.708], [3.651, 5.57, 14.295], [2.112, 5.835, 17.852], [3.137, 4.11, 17.606], [9.132, 6.253, 19.983], [3.784, 8.222, 16.677], [9.037, 3.444, 20.001], [3.942, 8.126, 13.308], [8.433, 9.566, 16.998], [0.346, 2.459, 18.065], [9.396, 8.723, 19.835], [2.344, 2.926, 20.03], [9.528, 6.71, 11.544], [5.752, 8.988, 14.152], [3.982, 0.493, 21.034], [0.098, 3.207, 13.458], [0.576, 7.288, 18.309], [1.981, 9.208, 13.992], [5.698, 6.054, 20.064], [8.876, 9.072, 15.1], [0.75, 0.553, 21.148], [9.308, 0.244, 14.129], [5.997, 10.476, 15.587], [4.003, 1.091, 12.228], [0.23, 5.113, 13.799], [4.369, 0.971, 16.252], [4.408, 3.808, 13.866], [0.505, 7.262, 20.408], [9.223, 7.845, 17.906], [0.353, 8.669, 15.056], [3.22, 9.834, 15.382], [2.812, 1.474, 17.488], [3.986, 2.668, 18.82], [9.145, 0.952, 19.952], [4.037, 7.312, 20.289]]}, "structure_after_r2SCAN": {"cell_angstrom": [10.5, 10.5, 31.0], "elements": "O O O O Si O O Si O Si O Si O O O O O Si Si O O Si Si Si O Si O O O Si O O O Si Si O O O Si O Si O O Si O Si O O Si O O O O O Si O O O O O O Si O Si Si O O O Si O O Si O O Hf O O O O O Hf O Hf Hf O O O Hf Hf O Hf Hf O O Hf Hf O O O O O O O O O Hf O O Hf Hf O O O O O O O Hf O O O Hf Hf Hf O Hf Hf O O O Hf O O O Hf O O O Hf O Hf O Hf O O O O Sn O O Sn O O O O O O O Sn O Sn O Sn O Sn O O O O O Sn Sn Sn Sn O O O Sn O Sn", "tags": "111010101100111010101010011111110101000001110000000000011001110011110001112212122212112122222111111122121221212212112121112111222212211221112122111111111111111111111111111111111111", "positions_angstrom": [[2.868, 5.921, 11.849], [8.115, 8.223, 9.942], [8.698, 3.201, 13.559], [5.884, 2.443, 5.647], [9.884, 2.392, 10.66], [0.564, 1.267, 5.562], [3.682, 2.644, 15.26], [8.22, 1.629, 8.447], [8.705, 5.808, 9.342], [3.162, 5.97, 10.273], [4.979, 0.571, 7.412], [3.121, 4.092, 7.83], [6.072, 9.945, 12.262], [0.273, 8.62, 9.97], [1.188, 10.28, 12.792], [8.508, 2.124, 5.407], [9.349, 9.388, 11.936], [9.2, 8.319, 6.024], [1.574, 8.16, 9.14], [8.0, 7.351, 5.418], [5.598, 0.809, 10.061], [5.835, 0.018, 8.665], [9.472, 8.197, 10.873], [1.862, 1.843, 8.924], [3.276, 1.653, 5.778], [4.33, 8.05, 9.084], [8.471, 2.072, 9.963], [3.385, 4.708, 9.317], [7.656, 4.648, 11.616], [3.149, 6.703, 13.222], [6.319, 4.104, 13.879], [1.837, 6.635, 9.601], [7.012, 6.582, 7.695], [8.952, 5.298, 10.872], [3.934, 6.487, 6.317], [2.996, 8.932, 9.446], [9.583, 1.3, 7.644], [5.411, 6.386, 5.622], [4.66, 1.943, 6.597], [0.157, 7.94, 5.375], [6.974, 6.236, 6.094], [9.925, 1.546, 12.065], [2.976, 1.981, 10.075], [7.331, 3.486, 12.774], [1.915, 0.639, 7.832], [9.534, 1.0, 6.04], [1.792, 3.168, 7.962], [2.84, 7.321, 5.457], [8.152, 7.243, 8.655], [7.395, 0.229, 8.259], [2.162, 9.77, 5.572], [4.149, 7.168, 7.758], [7.429, 4.682, 5.776], [3.195, 5.057, 6.542], [1.643, 8.293, 5.954], [6.617, 2.131, 12.146], [4.486, 6.936, 10.237], [9.048, 9.944, 5.773], [7.467, 2.858, 7.689], [10.027, 4.003, 10.935], [4.108, 3.617, 11.948], [5.638, 0.886, 11.702], [4.41, 3.12, 7.686], [1.981, 0.748, 6.187], [3.132, 2.341, 11.665], [0.508, 1.743, 9.764], [5.62, 8.95, 8.872], [1.761, 2.682, 12.446], [7.337, 3.072, 6.081], [9.196, 7.953, 7.627], [1.437, 8.235, 7.551], [10.074, 0.059, 12.765], [1.678, 7.252, 13.707], [0.574, 8.61, 22.172], [2.443, 0.483, 25.431], [0.691, 6.882, 25.855], [7.683, 0.687, 22.066], [2.447, 9.73, 23.847], [6.685, 0.473, 19.793], [5.944, 9.737, 23.843], [9.442, 0.484, 25.429], [5.944, 7.21, 24.044], [9.476, 10.026, 21.638], [5.943, 0.487, 25.427], [5.865, 3.213, 20.162], [2.418, 7.066, 16.334], [5.943, 1.96, 24.037], [7.706, 2.111, 20.572], [7.695, 8.324, 24.327], [7.694, 4.442, 25.8], [5.943, 5.736, 25.432], [0.695, 3.069, 24.329], [4.195, 4.441, 25.804], [0.664, 3.274, 22.08], [7.63, 7.214, 20.661], [0.498, 2.209, 20.194], [4.357, 8.565, 22.22], [3.996, 5.815, 21.758], [7.663, 8.353, 14.061], [2.066, 5.658, 19.981], [0.694, 4.439, 25.8], [9.444, 7.205, 24.034], [2.517, 8.395, 20.441], [7.697, 6.884, 25.854], [7.716, 8.627, 22.12], [7.694, 3.074, 24.326], [2.444, 7.202, 24.041], [9.359, 7.086, 16.255], [4.192, 8.322, 24.331], [9.446, 4.765, 21.765], [7.694, 9.692, 25.802], [0.692, 9.689, 25.798], [7.608, 3.319, 22.19], [2.444, 1.952, 24.039], [5.86, 8.68, 20.148], [7.492, 7.653, 18.579], [4.192, 6.882, 25.859], [5.818, 4.604, 21.736], [9.445, 1.956, 24.039], [7.673, 5.778, 22.063], [4.201, 3.414, 22.292], [2.471, 4.419, 21.699], [4.193, 3.073, 24.329], [1.755, 2.915, 16.796], [1.064, 4.935, 16.759], [2.596, 9.92, 21.782], [2.443, 5.733, 25.432], [5.943, 4.488, 23.845], [4.193, 1.632, 25.855], [4.195, 9.691, 25.804], [6.714, 9.6, 18.419], [7.693, 1.634, 25.852], [9.441, 9.733, 23.844], [5.633, 1.982, 17.677], [5.942, 10.068, 21.713], [9.445, 4.482, 23.843], [0.694, 1.631, 25.858], [5.483, 7.809, 15.54], [0.612, 6.416, 15.372], [0.739, 5.801, 22.069], [9.443, 5.735, 25.426], [3.949, 7.124, 18.432], [0.695, 8.319, 24.326], [2.446, 4.481, 23.848], [0.776, 2.312, 15.226], [4.947, 9.75, 17.612], [3.734, 5.631, 14.268], [2.342, 5.885, 18.032], [3.36, 4.155, 17.789], [9.419, 6.25, 20.252], [4.006, 8.219, 16.7], [9.3, 3.448, 20.23], [3.865, 8.219, 13.284], [8.51, 9.59, 17.187], [0.611, 2.418, 18.266], [9.409, 8.745, 20.05], [2.61, 2.908, 20.215], [9.555, 6.691, 11.541], [5.815, 9.061, 14.008], [4.197, 0.5, 21.386], [0.158, 3.152, 13.594], [0.759, 7.386, 18.543], [2.031, 9.211, 14.161], [5.944, 6.11, 20.304], [8.965, 9.09, 15.262], [0.983, 0.516, 21.341], [9.403, 0.221, 14.207], [5.808, 10.786, 15.02], [4.083, 1.121, 12.242], [0.322, 5.043, 14.059], [4.534, 1.029, 16.293], [4.417, 3.832, 13.884], [0.757, 7.23, 20.629], [9.4, 7.88, 18.103], [0.435, 8.679, 15.273], [3.183, 9.834, 15.628], [3.051, 1.49, 17.619], [4.244, 2.705, 18.935], [9.362, 0.953, 20.175], [4.289, 7.328, 20.472]]}, "run_times": ["melt and quench of 2 cells with the learned potential PET-MAD, 64 runs (180 atoms): 2,368 to 6,278 s each on 4 vCPUs (AMD EPYC, Intel Xeon).", "r²SCAN relaxation, 126 runs (180 atoms): 95 to 953 s each on 16 vCPUs (AMD EPYC, Intel Xeon).", "HSE06 single point, 4 runs (180 atoms): 495 to 912 s each on 16 vCPUs (AMD EPYC, Intel Xeon)."]}